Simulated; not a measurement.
{"formula": "MgMn3Fe3P4", "space_group": "P-6m2", "property": "magnetic moments under pressure", "method": {"name": "r²SCAN, from cells of slightly less and more volume with the shape and atoms relaxed, at 0 K", "program": "dft", "known_error": "In our tests of r²SCAN on three strongly magnetic metals, the net moment's fall with pressure was within 12% of the measured one in two of them, but three times too small in YFe₂, and in 29 crystals whose d ln m/d ln V was 1 or more, another meta-GGA found no magnetic order in half, and typically differed by a factor of two in the rest."}, "notes": ["The remaining notes are on the crystal's structure and ground state.", "r²SCAN puts the magnetic metals Cr, Fe and Co too low in energy beside many of their compounds, so one that has been made can seem unstable, most of all where that element is among its competing phases.", "r²SCAN can give a metal moments that are too large, or that the real one lacks, and can choose the wrong order."], "structure": {"cell": {"a": 6.875, "c": 3.283}, "sites": [["Mg", "1a", 0, 0, 0], ["Mn", "3j", 0.5358, 0.4642, 0], ["Fe", "3k", 0.2005, 0.7995, 0.5], ["P", "1c", "1/3", "2/3", 0], ["P", "3k", 0.8242, 0.1758, 0.5]], "relaxed_in": "r²SCAN", "starting_structure": "a calculated one from the Open Quantum Materials Database"}, "values": {"log_moment_slope_with_log_volume": 0.39, "hydrostatic_bulk_modulus_GPa": 171}, "ground_state": {"method": "r²SCAN", "program": "dft", "energy_above_hull_meV_per_atom": 65, "magnetic_order": "ferromagnetic"}, "notes_on_the_results": {"notes": ["With 2% less and more volume (steps of 0.02 in ln V), and the shape and atoms relaxed, in the same magnetic order, the pressure changes by +3.58 and −3.25 GPa, which is a bulk modulus of 171 GPa. Each 1% of volume changes a by 0.28% and c by 0.44%.", "The integral of the spin density's size, which is 1.19 μB per atom, changes by −0.82% when squeezed and by +0.76% when stretched, so d ln m/d ln V is 0.39. The net moment changes by −0.023 and +0.016 μB per formula unit."]}, "run_times": {"this_property": ["r²SCAN relaxation in a fixed cell, 7 runs (11 atoms, 735 k-points, spin-polarised): from 17 s (1 step) to 76 s (4 steps) on 16 vCPUs, summing to 3.8 min."]}}